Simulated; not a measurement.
{"formula": "Rb2UBr2Cl4", "space_group": "C2/m", "property": "band gap", "method": {"name": "HSE06, without phonons or spin–orbit coupling", "program": "dft", "known_error": "We have no test on such magnets, and in our tests on four magnetic dioxides of actinides HSE06 missed the measured gap by 0.3 eV on average."}, "notes": ["The least direct gap is taken within one spin.", "Spin–orbit coupling, which is left out, splits a partly filled f shell, and may change this gap markedly.", "Coordinates of k are in the reciprocal axes of the conventional cell.", "The remaining notes are on the crystal's structure and ground state.", "The ground state's moments on uranium are the spins alone, without the orbital moments that spin–orbit coupling brings. The real moments on uranium, and their order, may be quite different, or they may vanish.", "An order of f orbitals can distort a crystal far more here than it really does.", "r²SCAN+U can choose the wrong magnetic order, or give one to a crystal that really has none."], "caution": "Some of these results are doubtful; see the notes after them.", "structure": {"cell": {"a": 13.295, "b": 7.411, "c": 7.643, "beta": 124.1}, "sites": [["Rb", "4i", 0.2429, 0, 0.7167], ["U", "2a", 0, 0, 0], ["Br", "4i", 0.2513, 0, 0.1826], ["Cl", "8j", 0.0366, 0.2464, 0.276]], "relaxed_in": "r²SCAN+U (U = 1 eV on uranium)", "starting_structure": "a calculated one from the Alexandria database"}, "values": {"band_gap_eV": 3.17, "gap_type": "indirect", "valence_top_at": "Γ", "conduction_bottom_at": "zone-boundary point k = (0.5, 0.5, 0)", "least_direct_gap_eV": 3.24, "least_direct_gap_at": "Γ", "band_gap_with_spin_orbit_eV": null, "sizes_of_the_largest_moments_within_atomic_spheres_μB": {"U": 1.87}}, "ground_state": {"method": "r²SCAN+U", "program": "dft", "energy_above_hull_meV_per_atom": 3, "band_gap_eV": 1.85, "band_gap_with_spin_orbit_eV": 1.65, "magnetic_order": "ferromagnetic", "kind_of_order_is_decided_in_this_method": false}, "notes_on_the_results": {"notes": ["Both edges belong to the majority spin.", "HSE06's state is the lower of two that were found with the d or f orbitals filled differently, by 1 meV per atom.", "HSE06 with spin–orbit coupling isn't set up here for magnets. The change that the coupling makes in r²SCAN+U would leave a gap of 2.97 eV, but what it does to this partly filled shell there needn't hold in HSE06.", "The remaining notes are on the crystal's structure and ground state.", "The crystal's relaxation moved far from the starting structure.", "The crystal's relaxation began in space group I4/mmm with 9 atoms in the primitive cell, and didn't keep that symmetry.", "The magnetic order is undecided, since the lowest states are too close to rank with confidence. The spins lie 7.4 Å or more apart and hardly couple, so they would be paramagnetic at all but the lowest temperatures.", "The gap depends on the order: in r²SCAN+U and on the same k-points, another state, with opposed spins and no net moment, has a gap that is 0.07 eV wider."]}, "run_times": {"this_property": ["HSE06 single point with band energies, 2 runs (9 atoms, 3×3×3 k-mesh, bands at 7 k-points, spin-polarised): 1.8 to 16 min each on 16 vCPUs.", "PBEsol+U single point, 2 runs (9 atoms, 2×2×2 k-mesh, spin-polarised): 9 to 85 s each on 4 vCPUs (Intel Xeon).", "PBEsol+U search for the lowest filling of the orbitals (9 atoms, 2×2×2 k-mesh, spin-polarised, light settings): 1.7 min on 4 vCPUs (Intel Xeon).", "Together these used 5.0 vCPU-hours."]}}